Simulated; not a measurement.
{"formula": "BeP2N4", "space_group": "R-3", "property": "spin–orbit splittings at the band edges", "method": {"name": "r²SCAN with spin–orbit coupling", "program": "dft", "known_error": "In our tests on 11 semiconductors with no atom heavier than tellurium, r²SCAN's split-off energies were typically 5% under the measured ones (in Carrier and Wei, arXiv:cond-mat/0403409), while its gaps are usually too narrow, and its spin splittings have had only one test against measurement (Sakano et al., arXiv:1205.3005)."}, "notes": ["The bands, and so the gap, were made self-consistent with spin–orbit coupling, with no atom moved.", "The crystal has an inversion, which with time reversal keeps every level twofold, so no band's spins are split.", "Coordinates of k are in the reciprocal axes of the conventional cell.", "The remaining notes are on the crystal's structure and ground state.", "The gap in r²SCAN is typically 20 to 30% too narrow, by our tests."], "structure": {"cell": {"a": 12.703, "c": 8.348}, "sites": [["Be", "18f", 0.018, 0.2116, 0.2498], ["P", "18f", 0.0133, 0.2094, 0.9172], ["P", "18f", 0.0184, 0.2127, 0.5828], ["N", "18f", 0.0009, 0.6631, 0.7507], ["N", "18f", 0.0803, 0.2042, 0.7515], ["N", "18f", 0.0893, 0.2114, 0.0748], ["N", "18f", 0.0943, 0.2125, 0.4253]], "relaxed_in": "r²SCAN", "starting_structure": "a calculated one from the Materials Project"}, "values": {"r²SCAN_gap_without_the_coupling_eV": 4.72, "r²SCAN_gap_with_the_coupling_eV": 4.72, "valence_top_at": "near k = (0.02, 0, 0.58)", "conduction_bottom_at": "Γ", "valence_spin_splitting_meV": 0, "valence_spin_splitting_coefficient_α_eV_Å": 0, "conduction_spin_splitting_meV": 0, "conduction_spin_splitting_coefficient_α_eV_Å": 0}, "ground_state": {"method": "r²SCAN", "program": "dft", "energy_above_hull_meV_per_atom": 0, "magnetic_order": "none"}, "notes_on_the_results": {"notes": ["Without the coupling, neither edge is a threefold level that lies clear of the other bands, so no split-off energy is given."]}, "run_times": {"this_property": ["r²SCAN+SOC single point with band energies (42 atoms, 3×3×3 k-mesh, with a search for the band edges over many further k-points): 21 s on 16 vCPUs (AMD EPYC)."]}}